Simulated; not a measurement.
{"formula": "Ba3GeO", "space_group": "Imma", "property": "refractive index and optical absorption", "method": {"name": "r²SCAN+rVV10 by independent particles, moved to HSE06's gap, without excitons, local fields, phonons or spin–orbit coupling", "program": "dft", "known_error": "In our tests on 54 crystals with direct gaps over 1.2 eV, it missed the refractive index measured below the gap by 3% on average, while Abbe numbers were about a quarter too high, and absorption near the edge was often only half the measured."}, "caution": "The crystal's structure or ground state is in some doubt; see the notes after the results.", "values": {"refractive_index_at_long_wavelengths": 3.95, "electronic_permittivity": 15.6, "refractive_index_at_589_nm": 3.36, "refractive_index_at_589_nm_by_polarisation": {"along a": 2.97, "along b": 3.34, "along c": 3.73}, "birefringence_at_long_wavelengths": 0.253, "birefringence_at_589_nm": 0.762, "abbe_number": null, "onset_of_direct_absorption_at_1_per_μm_eV": 0.43, "onset_above_band_gap_eV": 0.11, "onset_of_direct_absorption_at_10_per_μm_eV": 1.1, "direct_absorption_at_589_nm_per_μm": 47, "efficiency_of_an_ideal_solar_cell_0.5_μm_thick_by_direct_absorption_percent": 5.6}, "structure": {"cell": {"a": 7.532, "b": 10.717, "c": 7.544}, "sites": [["Ba", "4e", 0, 0.25, 0.0784], ["Ba", "8g", 0.25, 0.5405, 0.25], ["Ge", "4e", 0, 0.25, 0.5109], ["O", "4a", 0, 0, 0]], "relaxed_in": "r²SCAN+rVV10", "starting_structure": "a calculated one from the Alexandria database"}, "ground_state": {"method": "r²SCAN+rVV10", "program": "dft", "energy_above_hull_meV_per_atom": 0, "magnetic_order": "none"}, "notes_on_the_results": {"notes": ["Every transition is moved up by 0.13 eV, which makes the least direct gap 0.31 eV, as in HSE06. That is also its band gap.", "The transition across r²SCAN+rVV10's least direct gap, at Γ, is weak: its Kane energy 2|p|²/m is 0.39 eV, as a mean over polarisations (0.00 along a, 0.00 along b and 1.2 along c). The first transition at that point whose mean Kane energy is 1 eV or more lies 0.62 eV higher.", "Some polarisation reaches 1 per μm at 0.39 eV, and at 0.48 eV all of them do, a spread of 0.08 eV. By axis, it is first reached at 0.41 eV along a, 0.48 eV along b and 0.39 eV along c.", "Up to 7 eV, the mean ε₂, smoothed, has a peak of 15 at 2.0 eV.", "Light of 589 nm lies above the direct gap, so the index there is the real part of a complex one, which we haven't tested and which can change fast with the wavelength. The mean index doesn't rise from 656 nm to 486, where it is 3.77 and 2.86, so it has no Abbe number.", "Sunlight (AM1.5G) offers 68.8 mA/cm² above the band gap of 0.31 eV, of which a film 500 nm thick on a mirror, with no reflection at its front, absorbs 67.0. With only the radiative loss of a perfect absorber with that gap, a film's efficiency would be 5.6%.", "The onsets share the error of HSE06's gap. In our tests on 27 semiconductors to which it gave under 1 eV, HSE06 missed the measured gap by 0.2 eV on average.", "The remaining notes are on the crystal's structure and ground state.", "In r²SCAN+rVV10, a gap as narrow as this crystal's is often half the real one, or less."]}, "run_times": {"this_property": ["HSE06 single point (10 atoms, 48 k-points): 18 s on 16 vCPUs (AMD EPYC).", "HSE06 single point with band energies, 2 runs (10 atoms, 48 k-points, bands at 4 k-points): 28 s each on 16 vCPUs (AMD EPYC).", "r²SCAN+rVV10 single point with independent-particle optics, 2 runs (10 atoms, 5×5×5 k-mesh): 37 s (1 k-point for the optics, 44 empty bands) and 15 min (84 empty bands) on 4 vCPUs (AMD EPYC).", "Together these used 83 vCPU-minutes."]}}